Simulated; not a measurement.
{"formula": "CoSbS", "space_group": "P2_13", "property": "electric field gradients and quadrupole couplings", "method": {"name": "r²SCAN", "program": "dft", "known_error": "In our tests on 74 crystals, 83 quadrupole couplings of various elements lay typically 10% from the measured ones, and within 25% four times in five, though small ones can be far off."}, "notes": ["The gradients are for atoms at rest. Vzz is the tensor's principal value of largest size. A coupling is the size of eQVzz/h, for the isotope's tabulated quadrupole moment Q (Stone, IAEA, INDC(NDS)-0833, 2021).", "Spin–orbit coupling is left out, which can move the gradients at and beside Sb. In our tests it moved some heavy elements' by next to nothing, and Bi's in Bi₂Se₃ by over half.", "The remaining notes are on the crystal's structure and ground state.", "A real form can lie above another if it is made at high pressure or temperature. DFT can also misrank two forms, as r²SCAN puts rutile above anatase, and hcp Co above bcc."], "caution": "The crystal's structure or ground state is in some doubt; see the notes after the results.", "values": {"sites": {"Co": {"Vzz_1e21_V_per_m2": -2.17, "asymmetry": 0.0, "isotope": "59Co", "quadrupole_coupling_size_MHz": 22.0, "highest_NQR_line_MHz": 4.71}, "Sb": {"Vzz_1e21_V_per_m2": 41.3, "asymmetry": 0.0, "Vzz_axis": "along ⟨111⟩ (towards a neighbouring S)", "isotope": "121Sb", "quadrupole_coupling_size_MHz": 542, "highest_NQR_line_MHz": 163}, "S": {"Vzz_1e21_V_per_m2": 3.53, "asymmetry": 0.0, "isotope": "33S", "quadrupole_coupling_size_MHz": 5.93, "highest_NQR_line_MHz": 2.96}}}, "structure": {"cell": {"a": 5.832}, "sites": [["Co", "4a", 0.017, 0.017, 0.017], ["Sb", "4a", 0.3734, 0.3734, 0.3734], ["S", "4a", 0.6216, 0.6216, 0.6216]], "relaxed_in": "r²SCAN", "starting_structure": "a calculated one from the Materials Project"}, "ground_state": {"method": "r²SCAN", "program": "dft", "energy_above_hull_meV_per_atom": 21, "magnetic_order": "none"}, "notes_on_the_results": {"notes": ["Among the atoms of Sb, Vzz lies along 4 different directions.", "By Löwdin's projections, Sb's p orbital along the axis of Vzz holds 0.76 electrons, and the two across it 1.16 each on average. These counts move charge from anions to cations, so they compare only between sites with like neighbours, and to about 0.03 electron. In our tests such counts followed large changes of a gradient, but not always those of about 10%.", "The remaining notes are on the crystal's structure and ground state.", "The crystal lies 21 meV per atom above another structure of this formula, a measured one (COD 9004094) in space group Pbca.", "Without spin–orbit coupling, a narrow gap in r²SCAN of a compound of Sb, Te, Hg or Tl can be too wide as well as too narrow."]}, "run_times": {"this_property": ["r²SCAN single point with electric field gradients (12 atoms, 250 k-points): 12 s on 4 vCPUs (AMD EPYC).", "r²SCAN single point (12 atoms, 250 k-points): 15 s on 4 vCPUs (AMD EPYC).", "Together these used 1.8 vCPU-minutes."]}}